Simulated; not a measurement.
{"formula": "ZnInAlO4", "space_group": "Cmcm", "property": "point defect", "of": {"defect": "In on Zn's site"}, "method": {"name": "HSE06 supercell at one k-point, with the atoms held where r²SCAN left them after a search in PBEsol, and corrected for its size", "program": "VASP 6.6.1, with our DFT code for the band gap and the permittivities, and pydefect 0.10.1 for the correction", "known_error": "This sort of defect wasn't checked systematically, but donors' levels deeper than 0.1 eV were 0.3 eV from measured ones on average, and anion vacancies' 0.5 eV."}, "notes": ["Charges from +1 to −1 were calculated, in a supercell of 84 atoms whose images lie 9.7 Å apart. There, at one mean-value k-point, away from Γ, VASP relaxed ten defect structures with PBEsol, and then, with r²SCAN, the best at each charge that the defect held. A relaxation stops, often at its first step in the second functional, once it is predicted to gain under 4 meV more in the first or 8 meV in the second, and that gain is counted. One that runs out of steps may have up to 50 meV left. The size correction (after Kumagai and Oba) uses a static permittivity of 8.0 to 18.5 by axis.", "Only the nearest neighbours are listed, so longer bonds may be left out.", "The remaining notes are on the crystal's structure and ground state.", "The gap of an oxide of Zn, Cd, In or tetravalent Sn in r²SCAN is often half the real one."], "caution": "Some of these results are doubtful; see the notes after them.", "values": {"host_band_gap_eV": 3.33, "stable_charges": [1, 0], "transition_levels": [{"charges": "+1/0", "above_valence_band_eV": 3.3, "below_conduction_band_eV": 0.03, "kind": "shallow donor"}]}, "structure": {"cell": {"a": 5.771, "b": 8.797, "c": 6.348}, "sites": [["Zn", "4c", 0, 0.3353, 0.25], ["In", "4a", 0, 0, 0], ["Al", "4c", 0, 0.6494, 0.25], ["O", "8f", 0, 0.2409, 0.5213], ["O", "8g", 0.2355, 0.5143, 0.25]], "relaxed_in": "r²SCAN", "starting_structure": "a calculated one from the Alexandria database"}, "ground_state": {"method": "r²SCAN", "program": "our DFT code", "energy_above_hull_meV_per_atom": 92, "magnetic_order": "none"}, "notes_on_the_results": {"notes": ["VASP then ran HSE06 on two of the defect's structures and on the perfect cell, with the atoms held. Those are the states that were stable in r²SCAN or might become so, and the hybrid hasn't tested any other charge. The valence-band top is the perfect cell's highest level, moved by r²SCAN's step from its k-point to the true top, and the gap of 3.3 eV is HSE06's by our DFT code.", "As the Fermi level rises through the gap, the defect's charge goes from +1 to 0. (+1/0) is shallow: no deeper state of its electron was found, and a hydrogen-like model with a calculated band mass of 0.29 free-electron masses binds it by roughly 0.034 eV. No negative state was found to be stable in the gap.", "Counting from the valence-band top, the study from r²SCAN's energies, in the same gap, has (+1/0) shallow, about 0.034 eV from the conduction-band bottom by a hydrogen-like model.", "At a charge of +1, it has 4 O at 1.99 to 2.14 Å, where Zn had 4 O at 1.91 to 2.08 Å.", "At a charge of −1 the extra electrons spread widely from each of the search's usual starting structures that settled in PBEsol, whose conduction band lies too low. So four distorted starting structures were relaxed again at a k-point where that band lies 0.95 eV higher. None gave a settled structure with those electrons localised in the gap. A DX centre isn't ruled out.", "A shallow level's depth isn't the hybrid's own, since the model takes its mass and permittivity from the study in r²SCAN. HSE06 often makes so wide a gap too narrow, by a few tenths of an eV or, in the widest, by over 2 eV, so levels may lie further from one edge or both than is given, and one just inside the true gap may be missed."]}, "run_times": {"this_property": ["Our DFT code, r²SCAN single point (14 atoms, 60 k-points): 17 s on 4 vCPUs (Intel Xeon).", "Our DFT code, HSE06 single point (14 atoms, 64 k-points): 25 s on 16 vCPUs (AMD EPYC).", "Our DFT code, r²SCAN single point with band energies (14 atoms, 180 k-points, bands at 4 k-points): 10 s on 4 vCPUs (Intel Xeon 6975P-C).", "Our DFT code, r²SCAN DFPT Γ-point phonons, permittivity and Born charges with their ground state (14 atoms, 90 k-points, further k-points of its own for the field's response): 3.3 min on 4 vCPUs (Intel Xeon Platinum 8375C).", "pydefect, finite-size charge corrections, 14 runs: 2 to 3 s each on 4 vCPUs, summing to 33 s.", "Its runs, timed or not, include those on the perfect crystal, and the semilocal search for the defect's structures."]}}